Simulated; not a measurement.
{"formula": "Sr5(PO4)3F", "space_group": "P6_3/m", "property": "barrier to an ion's migration", "of": {"ion": "Sr", "charge": 2, "mechanism": "vacancy", "path": "the easiest"}, "method": {"name": "r²SCAN in a supercell, on paths from nudged elastic bands in the learned potential PET-MAD", "program": "The DFT code, with UPET 0.3.1 and ASE 3.30 for the paths", "known_error": "For doubly charged ions in crystals without moments we have compared only four barriers with measurements, which plain r²SCAN missed by 0.1 to 0.3 eV, three of them too low."}, "notes": ["The barrier is the least energy, above the lowest form of one isolated vacancy, at which the hops that were found join into an endless path. The energy to make the vacancy, its binding to other defects, and zero-point motion are left out.", "The supercell has 84 atoms and repeats every 9.7 Å, with the crystal's lattice held. The vacancy is made by removing Sr²⁺, against a uniform background charge, so no polaron goes with it.", "The potential's own figures come from structures that the learned potential PET-MAD relaxed and DFT didn't. The potential was trained on r²SCAN, and has no notion of charge.", "Within one search, any second potential only recalculates the energies, with no atom moved, and its figures aren't given here.", "An element's sites are numbered in the order in which the structure lists them.", "The search follows a limited number of forms and hops, and can miss a lower path.", "Fixed settings of the search for hops, unless a run says otherwise: BFGS relaxes the defect's forms to 0.015 eV/Å or for 150 steps, whichever comes first. Each hop is first relaxed halfway along, in up to 5 of the roomiest ways past the atoms in between. Only hops that may bear on a barrier, and a few more, get a band, by one of those ways. Another way gets one only if its middle lies below that band's top, so a lower way can be missed. A band starts with 5 to 9 images between its ends, and has springs of 1 eV/Å² and the improved tangent. FIRE moves it to 0.3 eV/Å or for 25 steps, and then, with its top image climbing and looser limits for the others, to 0.04 eV/Å or for 80 steps. A band that passes a resting place is split there. A top image that hasn't settled is then moved on its own, by BFGS. A hop is given up if its ends relax to other places, if over 0.12 eV/Å is left on its top image, or if an atom jumps over 2.2 Å between images. In a larger cell BFGS relaxes each form and saddle to 0.01 eV/Å or for 110 steps, with a saddle kept from moving along its unstable mode, or along its band if none is found. It counts as lost there if its fastest atom's distance to one of its 4 nearest neighbours changes by over 0.3 Å. Any band still running 120 minutes into the search is stopped, and so is any relaxation at 180 minutes.", "Fixed settings of the denser bands in PET-MAD: up to 12 hops that still have no saddle, and may decide the easiest path or the barrier that was asked for, get such bands from two starts, and keep the lower. Those have 7 to 35 images between their ends, whatever number the run has set, and springs of 5 eV/Å². FIRE moves them whole for up to 250 steps, and only then do their top images climb, by BFGS. They are given up 220 minutes into the search, and in this potential the search's other two limits on time are 180 minutes longer than usual.", "Fixed settings of DFT's correction of a hop: it takes up to 10 quasi-Newton steps, which start from the potential's force constants and move no atom over 0.2 Å. They end once the next is predicted to change the energy by under 0.02 eV, or 0.06 after the last that is allowed, and that change is added. A saddle whose first forces reach 0.15 eV/Å (rms) is also tested by a step off it, if any step is left.", "The remaining notes are on the crystal's structure and ground state.", "The gap in r²SCAN is typically 20 to 30% too narrow, by our tests."], "caution": "Some of these results are doubtful; see the notes after them.", "values": {"barrier_eV": 1.75, "path_crosses_the_crystal": "in all three directions", "hops_calculated_in_DFT": [{"between": "Sr1 and Sr2", "length_Å": 4.07, "saddle_above_the_lowest_form_eV": 1.46}, {"between": "Sr2 and Sr2", "length_Å": 4.37, "direction": "along ⟨102⟩", "saddle_above_the_lowest_form_eV": 1.75}, {"between": "Sr1 and Sr1", "length_Å": 3.65, "direction": "along c", "saddle_above_the_lowest_form_eV": 2.02}, {"between": "Sr2 and Sr2", "length_Å": 4.17, "direction": "along ⟨1 −1 0⟩", "saddle_above_the_lowest_form_eV": 2.19}], "neighbours_of_the_moving_ion": {"at_the_limiting_saddle": "2 O at 2.30 to 2.39 Å and 2 F at 2.34 Å", "nearest_other_atom_there": "O at 2.82 Å", "nearest_O_there_had_they_not_moved": "2.06 to 2.12 Å", "nearest_O_when_it_is_on_its_lattice_site": "6 at 2.50 to 2.75 Å"}, "by_the_learned_potential_alone": {"barrier_without_size_correction_eV": null, "energies_along_the_limiting_hop_without_size_correction_eV": [0.75, 1.01, 1.41, 1.72, 1.82, 1.68, 1.29, 0.95, 0.87], "limiting_hop_bows_by_Å": 0.8}}, "structure": {"cell": {"a": 9.725, "c": 7.299}, "sites": [["Sr", "4f", "1/3", "2/3", -0.0003], ["Sr", "6h", 0.0143, 0.2545, 0.25], ["P", "6h", 0.4001, 0.3679, 0.25], ["O", "6h", 0.1494, 0.6688, 0.25], ["O", "6h", 0.5362, 0.1197, 0.25], ["O", "12i", 0.0845, 0.3448, 0.5789], ["F", "2a", 0, 0, 0.25]], "relaxed_in": "r²SCAN", "starting_structure": "a measured one from the Crystallography Open Database"}, "ground_state": {"method": "r²SCAN", "program": "dft", "energy_above_hull_meV_per_atom": 0, "magnetic_order": "none"}, "notes_on_the_results": {"notes": ["As the potential relaxes it in this supercell, without DFT, the vacancy is lowest at Sr1. It is 0.75 eV higher at Sr2 (1 atom of F has moved 1.3 Å).", "The barrier isn't corrected for the strain between the defect and its periodic copies, which is often worth 0.1 eV. The potential's correction, from a cell of 252 atoms (16.8 Å), wasn't applied, since not every form and saddle could be followed into that cell. With the larger cell's energies, the potential's own barrier would go from 1.82 to 1.49 eV. No elastic band was run there, and its forms and saddles were only relaxed again, so one of them may have turned into another.", "On the potential's vacancy and saddle, r²SCAN found forces of 0.09 eV/Å (rms). Relaxing them in r²SCAN moved atoms by up to 0.07 Å. That took 1 step for the vacancy and 1 step for the saddle.", "Of 8 candidate hops, the potential has a finished band for 5. Those with no finished band include one from Sr1 to Sr1, of 3.65 Å along c, whose roughly relaxed middle lies at 2.82 eV.", "The potential's own barrier has no value, since the top of a hop that may decide the barrier changes from 1.92 to 0.93 eV between supercells of 84 and 252 atoms. Taken as they stand, its energies give 1.82 eV in this supercell."]}, "run_times": {"this_property": ["The learned potential PET-MAD, relaxations and nudged elastic bands for a vacancy's hops, then single points of the smaller cell in PET-OMat (83 atoms, at least 5 paths, minima and saddles relaxed again with 251 atoms): 8.4 min on 16 vCPUs (Intel Xeon).", "The learned potential PET-MAD, finite-difference Hessian to precondition DFT's steps, 5 runs (83 atoms): 89 s to 2.2 min each on 4 vCPUs (AMD EPYC), summing to 9.8 min.", "r²SCAN single point, 10 runs (83 atoms, 1 k-point, charged cell): 23 to 30 s each on 4 vCPUs (AMD EPYC), summing to 4.5 min.", "Together these used 3.2 vCPU-hours."]}}